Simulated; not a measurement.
{"material": "Two layers of GaS, parallel, at +2% biaxial strain", "series": ["Two layers of GaS, parallel: the biaxial strain changes"], "method": "Plane-wave PAW DFT in VASP, with static nuclei and a dipole correction, for a free-standing stack. It's relaxed in r²SCAN+rVV10 at 480 eV and 12×12 k-points, and again in each of rev-vdW-DF2, optB86b-vdW and LDA, on that method's own lattice. The lattice is the lone layer's, with the stated strain (positive is tensile). HSE06-D3(BJ) gives single points on the r²SCAN+rVV10 structures, at 350 eV and 9×9 k-points. Levels are generalised Kohn–Sham ones, on the mesh and the lines of symmetry, or for HSE06 on its mesh and at the main method's edges and valleys. Spin–orbit coupling is left out unless it's named, and starts with spin were tried in r²SCAN+rVV10. Each layer's type of structure is assumed, and it may never have been made in that form. The whole upper layer is shifted along the cell's long diagonal, and at each shift only its mean place in the plane is held. Each stacking keeps its symmetry, which in the hollows is threefold. Barriers and stresses are read from a Fourier series through those energies and slopes. Real bilayers switch by moving their walls, so the barrier gives no coercive field. The FFT grids are set by hand, so that compared runs share them, and VASP warns wherever one is under its accurate size.", "definitions": "In the eclipsed stacking the facing anions lie over each other, and the hollow ones are a third and two thirds of the cell's long diagonal from it. A stacking's letters are its planes' sites from the bottom, with capitals for the anions and a space between layers. Two layers are parallel if the sites run the same way from the first plane of each to its second. The binding energy is against the layers alone on the same lattice, per area of one interface, and a spacing is between the facing planes of atoms. The potential's step is the electrostatic potential in the vacuum above less that below, and so is positive where the dipole points up. An electron's vacuum level is that much higher below than above. The polarisation is the dipole per area, which is ε₀ times the step. The moved electrons are those that cross the middle of a gap as the layers are put together.", "known_errors": ["Against measurements, r²SCAN+rVV10's mean absolute error, as a share of their mean, is 16% for the steps of BN's and four dichalcogenides' parallel stacks of 2 to 6 layers (chiefly Wang et al., arXiv:2108.07659, and Cao et al., arXiv:2407.20303; 14 values, mostly too low; 18% in changes between like cases, with 13 of 16 the right way; mark met); 2.8% for a BN bilayer's steps up to 1.7 GPa (arXiv:2609.30491; 5 values, mostly too high; 13% in changes between like cases, with 10 of 10 the right way; mark met); 6% for the splittings at K between the layers of WSe₂ (2 values; 36% in changes between like cases, with 1 of 1 the right way; mark met); 7% for bilayers' shear modes (10 values, mostly too low; 29% in changes between like cases, with 4 of 4 the right way; mark met); 6% for their breathing modes (7 values, mostly too low; 48% in changes between like cases, with 5 of 5 the right way; mark met); 51% for a shear wall's width in WS₂ (Weston et al., arXiv:1911.12664, who don't define it; 1 value, too high; mark missed); 0.3% for hexagonal layers' lattice constants, against their bulk crystals' (11 values, mostly too high; 2.2% in changes between like cases, with 53 of 53 the right way; mark met); 1.6% for the distances between layers' middles, against their bulk crystals' (13 values, mostly too high; 3.4% in changes between like cases, with 67 of 67 the right way; mark met). The marks are our own, and were set beforehand.", "Barriers and binding energies weren't checked against measurements. In an early sample of these bilayers, the bridge's energy differs from the RPA's by 6% (40 cases, and 30% at worst) in r²SCAN+rVV10, and by 77% (40 cases, mostly above, and 124% at worst) in HSE06-D3(BJ). Neither the RPA nor HSE06-D3(BJ) has its own spacings, on which that energy depends steeply.", "The LDA has no long-range dispersion. Its binding energies in an early sample of bilayers differ from r²SCAN+rVV10's by 34% (144 cases, mostly below, and 50% at worst).", "In an early sample, Quantum ESPRESSO differs from VASP by 7% (47 cases, mostly below, and at worst −9.9 against +1.9 mV) in the step, and 11% (56 cases, mostly below, and 18% at worst) in the bridge's energy. Each such percentage is the sum of the differences' sizes over the sum of the values'. A later case can differ by more than the sample's worst.", "A Janus layer's own step differs between the codes through Quantum ESPRESSO's potentials, which were made for PBE. In one MoSSe layer its step is 11% under VASP's with PseudoDojo's and 5% over with SG15's, while harder potentials move VASP's by under 2%.", "Band edges and gaps weren't checked against measurements. These methods' gaps, HSE06's included, are usually under a free layer's quasiparticle gap."], "layers_from_the_bottom": [{"layer": "GaS", "structure": "of GaSe's type", "r²SCAN+rVV10": {"own_lattice_constant_A": 3.576, "strain_percent": 2.0, "size_of_its_own_step_V": 0.0}}], "symmetry": "The two hollow stackings are each other's mirror images, with the same energy and opposite dipoles. So only the first is listed, and the bridge and the eclipsed stacking have no vertical dipole.", "lattice_constant_A": {"r²SCAN+rVV10": 3.648, "rev-vdW-DF2": 3.672, "optB86b-vdW": 3.664, "LDA": 3.603}, "binding_energy_in_the_lower_hollow_meV_per_A2": {"r²SCAN+rVV10": 15.04, "LDA": 8.79}, "stackings": {"first hollow": {"sites": "AbbA BccB", "spacing_A": {"r²SCAN+rVV10": 3.169, "rev-vdW-DF2": 3.097, "optB86b-vdW": 3.095, "LDA": 2.979}, "potential's_step_mV": {"r²SCAN+rVV10": -4.8, "rev-vdW-DF2": -11.0, "optB86b-vdW": -10.3, "LDA": -17.0, "HSE06-D3(BJ)": -1.2}, "upward_force_left_on_the_upper_layer_eV_per_A_per_cell": {"HSE06-D3(BJ)": -0.063}, "electrons_moved_up_1e12_per_cm2": {"r²SCAN+rVV10": [0.45]}, "rise_of_the_mean_potential_at_the_atoms_between_the_layers_mV": {"r²SCAN+rVV10": -5.5, "rev-vdW-DF2": -11.1, "rev-vdW-DF2 with spin–orbit coupling": -11.2, "optB86b-vdW": -10.5, "LDA": -18.7, "HSE06": -1.5}, "shear_mode_of_rigid_layers_per_cm": {"r²SCAN+rVV10": 16.6, "rev-vdW-DF2": 16.8, "optB86b-vdW": 16.9, "LDA": 17.9}, "breathing_mode_of_rigid_layers_per_cm": {"r²SCAN+rVV10": 29.8, "rev-vdW-DF2": 30.3, "optB86b-vdW": 30.6, "LDA": 30.3}, "gap_eV": {"r²SCAN+rVV10": 2.212, "rev-vdW-DF2": 1.588, "rev-vdW-DF2 with spin–orbit coupling": 1.587, "optB86b-vdW": 1.675, "LDA": 1.776, "HSE06": 2.695}, "valence_and_conduction_edges_against_the_vacuum_above_eV": {"r²SCAN+rVV10": [-6.083, -3.872], "rev-vdW-DF2": [-6.052, -4.463], "rev-vdW-DF2 with spin–orbit coupling": [-6.05, -4.463], "optB86b-vdW": [-6.023, -4.348], "LDA": [-5.961, -4.184], "HSE06": [-6.386, -3.691]}, "their_places": {"r²SCAN+rVV10": ["0.17 of the way from Γ to M, with 50% and 50% on the layers from the bottom", "M, with 48% and 52% on the layers from the bottom"], "rev-vdW-DF2 with spin–orbit coupling": ["0.17 of the way from Γ to K, with 50% and 50% on the layers from the bottom", "Γ, with 50% and 50% on the layers from the bottom"], "HSE06": ["0.14 of the way from Γ to K, with 50% and 50% on the layers from the bottom", "M, with 47% and 53% on the layers from the bottom"]}}, "bridge": {"sites": "midway between the hollows", "energy_over_the_first_hollow_meV_per_cell": {"r²SCAN+rVV10": 14.95, "LDA": 15.43, "HSE06-D3(BJ)": 19.71}, "spacing_A": {"r²SCAN+rVV10": 3.281, "LDA": 3.123}, "upward_force_left_on_the_upper_layer_eV_per_A_per_cell": {"HSE06-D3(BJ)": -0.06}}, "eclipsed": {"sites": "AbbA AbbA", "energy_over_the_first_hollow_meV_per_cell": {"r²SCAN+rVV10": 68.95, "optB86b-vdW": 71.57, "LDA": 58.52, "HSE06-D3(BJ)": 96.08}, "spacing_A": {"r²SCAN+rVV10": 3.828, "rev-vdW-DF2": 3.744, "optB86b-vdW": 3.731, "LDA": 3.727}, "upward_force_left_on_the_upper_layer_eV_per_A_per_cell": {"HSE06-D3(BJ)": -0.057}}}, "sliding_between_the_hollows": {"change_in_the_step_from_the_first_to_the_second_mV": {"r²SCAN+rVV10": 9.5, "rev-vdW-DF2": 22.0, "optB86b-vdW": 20.6, "LDA": 34.1, "HSE06-D3(BJ)": 2.4}, "half_the_change_in_polarisation_pC_per_m": {"r²SCAN+rVV10": 0.042, "rev-vdW-DF2": 0.097, "optB86b-vdW": 0.091, "LDA": 0.151, "HSE06-D3(BJ)": 0.011}, "methods_agree_on_that_change's_sign": "yes", "barrier_from_the_lower_hollow_meV_per_cell": {"r²SCAN+rVV10": 14.95, "LDA": 15.43}, "barrier_from_the_lower_hollow_meV_per_A2": {"r²SCAN+rVV10": 1.297, "LDA": 1.373}, "largest_shear_stress_out_of_the_lower_hollow_MPa": {"r²SCAN+rVV10": 306.0, "optB86b-vdW": 314.0, "LDA": 340.0}}, "lone_wall_between_opposite_domains": {"model": "These are worked out from each method's sliding curve and the layer's stiffness, by the continuum Frenkel–Kontorova model of two flat sheets that share the strain, and not from a cell with a wall in it. A shear wall runs along the slip, and a tensile one across it. The width is the slip over its steepest gradient.", "layer's_C11_and_C12_N_per_m": {"r²SCAN+rVV10": [84.3, 17.8], "rev-vdW-DF2": [74.1, 14.3], "optB86b-vdW": [75.1, 14.8], "LDA": [81.5, 16.5]}, "shear_wall's_energy_eV_per_nm": {"r²SCAN+rVV10": 0.73, "rev-vdW-DF2": 0.693, "optB86b-vdW": 0.702, "LDA": 0.741}, "shear_wall's_width_nm": {"r²SCAN+rVV10": 4.21, "rev-vdW-DF2": 4.03, "optB86b-vdW": 3.99, "LDA": 4.0}, "tensile_wall's_energy_eV_per_nm": {"r²SCAN+rVV10": 1.163, "rev-vdW-DF2": 1.092, "optB86b-vdW": 1.108, "LDA": 1.174}, "tensile_wall's_width_nm": {"r²SCAN+rVV10": 6.71, "rev-vdW-DF2": 6.35, "optB86b-vdW": 6.3, "LDA": 6.33}}, "r²SCAN+rVV10_along_the_long_diagonal": {"shift_from_the_eclipsed_stacking_A": [0.0, 1.053, 2.106, 2.633, 3.159], "energy_meV_per_cell": [68.95, 43.83, 0.0, 8.47, 14.95], "spacing_A": [3.828, 3.545, 3.169, 3.234, 3.281], "potential's_step_mV": [0.0, -0.4, -4.8, -2.8, 0.0]}, "r²SCAN+rVV10_structure_in_the_first_hollow": {"cell_A": [[3.1592, -1.8239, 0.0], [3.1592, 1.8239, 0.0], [0.0, 0.0, 27.0]], "fractional_positions": {"S": "0.0000 0.0000 0.2738; 0.0000 0.0000 0.4413; 0.3333 0.3333 0.5587; 0.3333 0.3333 0.7262", "Ga": "0.3333 0.3333 0.3124; 0.3333 0.3333 0.4027; 0.6667 0.6667 0.5972; 0.6667 0.6667 0.6876"}}, "run_times": ["r²SCAN+rVV10 relaxation in VASP, 4 runs (4 atoms): 159 to 464 s each on 8 vCPUs (AMD EPYC, Intel Xeon).", "r²SCAN+rVV10 relaxation in VASP, 4 runs (4 to 8 atoms): 384 to 778 s each on 16 vCPUs (AMD EPYC).", "r²SCAN+rVV10 relaxation in VASP, 4 runs (8 atoms): 578 to 1,445 s each on 32 vCPUs (AMD EPYC).", "r²SCAN+rVV10 single point and bands in VASP (8 atoms): 262 s on 32 vCPUs (AMD EPYC).", "r²SCAN+rVV10 single points in VASP (8 atoms): 1,426 s on 16 vCPUs (AMD EPYC).", "rev-vdW-DF2 relaxation in VASP, 7 runs (4 to 8 atoms): 101 to 371 s each on 8 vCPUs (AMD EPYC, Intel Xeon).", "rev-vdW-DF2 relaxation in VASP, 3 runs (8 atoms): 324 to 383 s each on 16 vCPUs (AMD EPYC, Intel Xeon).", "rev-vdW-DF2 single point and bands in VASP (8 atoms): 178 s on 16 vCPUs (AMD EPYC).", "rev-vdW-DF2 single point and bands with spin–orbit coupling in VASP (8 atoms): 595 s on 32 vCPUs (AMD EPYC).", "rev-vdW-DF2 single points in VASP (8 atoms): 650 s on 8 vCPUs (AMD EPYC).", "optB86b-vdW relaxation in VASP, 7 runs (4 to 8 atoms): 39 to 364 s each on 8 vCPUs (AMD EPYC, Intel Xeon).", "optB86b-vdW relaxation in VASP, 3 runs (8 atoms): 288 to 453 s each on 16 vCPUs (AMD EPYC, Intel Xeon).", "optB86b-vdW single point and bands in VASP (8 atoms): 137 s on 16 vCPUs (AMD EPYC).", "optB86b-vdW single points in VASP (8 atoms): 571 s on 8 vCPUs (Intel Xeon).", "LDA relaxation in VASP, 7 runs (4 to 8 atoms): 41 to 311 s each on 8 vCPUs (AMD EPYC, Intel Xeon).", "LDA relaxation in VASP, 3 runs (8 atoms): 294 to 417 s each on 16 vCPUs (AMD EPYC).", "LDA single point and bands in VASP (8 atoms): 143 s on 16 vCPUs (AMD EPYC).", "LDA single points in VASP (8 atoms): 408 s on 8 vCPUs (Intel Xeon).", "HSE06-D3(BJ) single point in VASP, 3 runs (8 atoms): 1,146 to 2,772 s each on 32 vCPUs (AMD EPYC, Intel Xeon).", "r²SCAN+rVV10 single points with spin in VASP (8 atoms): 602 s on 16 vCPUs (AMD EPYC).", "r²SCAN+rVV10 single points of the layers, together and alone, in VASP (8 atoms): 400 s on 16 vCPUs (AMD EPYC)."]}